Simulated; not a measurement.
{"film": "CoSi2", "face": "CoSi₂(111)", "precursor": "Co(iPr-dad)2", "co_reactants": ["SiH3N(CH3)2"], "abbreviations": {"iPr-dad": "1,4-diisopropyl-1,4-diazabutadiene, C8H16N2"}, "about": "A calculated cycle of thermal atomic layer deposition (ALD), in growth on one face of the film itself, so it says nothing of nucleation on another material. Its values are calculated, and use a measurement only where they say so. The precursor and the process may never have been tried, and volatility wasn't calculated. * marks an adsorbed species, (g) a gas and (s) a solid. Formulas show which atoms are joined, and no multiple bonds.", "caveat": "In rev-vdW-DF2's tests of this slab with Cl, CO and an adatom, a finer k-mesh than the energies' moved an energy of adsorption by up to 0.02 eV (1.6%), a wider cell (where the site was the same) by 0.01 eV (1.2%), and more held layers by 0.09 eV (7.5%), where the percentages are of those energies' mean size.", "series": ["Thermal ALD on CoSi₂(111) with SiH3N(CH3)2, in which the metal's precursor changes", "Thermal ALD on CoSi₂(111) from Co(iPr-dad)2, in which the co-reactant changes", "Thermal ALD from Co(iPr-dad)2 and SiH3N(CH3)2, in which the film or its face changes"], "conditions": "Co(iPr-dad)2 at 10 Pa for 2 s, then SiH3N(CH3)2 at 100 Pa for 10 s, each followed by 5 s in vacuum.", "method": {"slab": "The slab was cut from the crystal at rev-vdW-DF2's lattice (a = 5.349 Å), and is 10.7 Å thick, with its lowest 50% of atoms held and Si outermost. In rev-vdW-DF2 it had the lowest surface energy of 18 endings of 9 low-index faces that aren't polar, each in its smallest cell, at chemical potentials midway between those of the film's equilibria with its two neighbouring solids.", "dft": "Plane-wave PAW DFT in our DFT code. Each adsorbed fragment and each step was calculated alone on a slab about 11 to 14 Å wide. Learned potentials proposed poses and paths, and rev-vdW-DF2 gave the structures and the adsorbates' harmonic vibrations. r²SCAN+rVV10, optB88-vdW and RPBE are single points on those. optB88-vdW is close kin to rev-vdW-DF2, so their agreement shows little. RPBE has no dispersion, and can leave a molecule unbound on those structures, which acts as a false barrier to its landing, so its kinetics means little for bulky precursors.", "network": "The steps were listed by rule: the loss of each ligand, the scissions of small fragments, chosen transfers of H and of ligands, and the ways to volatile products. A step outside that list may be faster. A metal complex or silane that any of our cycles doses is taken only in the pose in which it lands, even where a step makes it on the face. Some have a form that is lower by 0.2 to about 2 eV, so such a step can be far too slow. A larger ligand breaks down only by the one or two routes that a rough search with the learned potential PET-MAD found easiest, and takes H in one order. That choice matters: for one Ru precursor, adding other cycles' carbon fragments cut the growth 7 to 600 times, and the precursor's own deposition thousands of times.", "rates": "Harmonic transition-state theory, on the adsorbates' own modes less a saddle's lowest, with those under 50 cm⁻¹ raised to that, and ideal gases with their full entropy. There's no tunnelling, and equivalent paths count once. Diffusion and a molecule's landing in its adsorbed state are assumed to have no barrier. An atom joins or leaves a solid, with no barrier, as a bare adatom. On a flat face a lone one usually lies well above the solid, so the last ligand may leave more easily at a real step or island. A metal atom can also do so with one of the face's O, as at a kink, and in a further run with one halogen. Either can give etching, which may or may not be real. Where DFT's layers of a compound film's own elements, or of Al or Zn, gather into islands, atoms also pass straight between those and the solids, which can speed etching as well as growth, though a step's values are a lone adatom's. Other atoms first have to leave theirs.", "simulation": "Our own mean-field rate equations, with 15 sites a nm² and nothing fitted to measurements, ran from the clean face for up to 100 cycles. Residues can go on building up for thousands, so even a growth that isn't marked as still changing may later fall, or stop. By-products never return, one with a metal, Si or B but no C or H leaves no faster than its vapour pressure in that functional allows (where it isn't also a reactant, and the calculated solids and 100 Pa of O2 can make it up; RPBE's is often many powers of ten above the others', and can give false etching), and the face keeps its structure. In a cycle, residues stay on top and block the face, and a solid that their chemical potentials favour is only noted. The precursor was also run by itself, on the steps that all its cycles on this face share, and once more with its metal's carbides, nitrides, oxides and phosphides free to grow and one atomic layer of the film within reach. Any carbon of its own can also become graphite, with no barrier, in a third such run, and in no other. In those three its own O, and its N except on a nitride, are crowded as its other fragments are. No other solid has a surface of its own, so the model can miss the growth of an oxide that ends a real window. The cycles ended sooner only where they repeated exactly, or were very slow to integrate. Any others are marked as still changing if their deposit varied by over 5% plus 0.005 atoms a nm² in the last 30, unless they swing. A swing's mean can depend on the time steps. The metal and each calculated compound of the film's two elements can grow, with no barrier to nucleation or to mixing, though a bare metal atom reaches a compound only through its pure solid, and one atomic layer of the earlier film can react in each cycle, or in the whole of a reactant's run by itself. Many windows rest on that depth. Si or B that nothing takes up stays adsorbed, so its dose limits itself by assumption. Bare foreign adatoms that are under 1e-20 a site name no solid, unless the face also holds islands of them, or bare carbon chains.", "crowding": "A fragment's binding weakens as in DFT's layers of it, or of one with the same two or more atoms other than H, and steeply beyond the densest, which a small cell can make too sharp for a large ligand. Any other, and NH3, is raised by the layer's spreading pressure times its van der Waals footprint, and if it's volatile by at most its binding. Any attraction in DFT's layers is left out, unless single atoms gather into islands. A gas with a calculated vapour pressure counts as volatile above 1e-4 Pa, a sharp switch that can itself start or stop the growth. Only this cycle's own layers lend their curves, so another cycle on this face may crowd the same fragment differently. A molecule that may lie on top of the layer takes almost no room, so one that evaporates slowly can pile up past a layer. A metal complex's saddle is raised as its reactants are, and any other by the mean of its two sides. There are no hydrogen bonds between unlike species, so NH3 and H2O are hindered too much. In 5678 of our rev-vdW-DF2 calculations of a fragment or a saddle in a layer of another, made after this rule was chosen, the mean rise was 0.52 eV, and 0.80 eV by this rule, whose mean error was 0.50 eV (77% of the rises' mean size). 40% of those layers were of O, CO, Cl or F, and 75% on pure metals. A full layer can jam, since a step's products need their whole size in it, which can give a false lack of growth. Growth can be very sensitive to those sizes: making one residue 7% smaller cut one cycle's a hundredfold, and giving fragments that differ only in H their own sizes, in place of one, moved some onsets by over 200 K, in several functionals alike. The model also assumes that H crowds only H, that bare metal atoms crowd only each other, that a co-reactant's own O, N, halogen, Si, B, Al or Zn species crowd only each other (but for O beside a halide or oxide precursor), and that all the rest crowd each other. In DFT's layers those groups do crowd each other. The assumption stands in for a real layer's defects and for reactions on top of it, so the groups' amounts can add up to more than a real face holds. One further run has a single group. Where a layer was calculated in two cells, and its lone fragment binds more strongly in the wider one than in the narrower, that gain is left out, as is any smaller repulsion."}, "checks_against_measurements": ["This model missed our pass mark against published processes (70% of each outcome right, and temperatures within 50 K, better than guessing their median and 75% in order). So did an earlier version, whose cases guided its changes. It ran at its own doses, on flat faces, and is fitted to no case, but wasn't built blind to any. Growth counted, self-limited or not, at any temperature that the paper tried, unless one foreign solid stayed favoured. The figures are rev-vdW-DF2's. Its new cases are too few for a pass. Of 6 processes that grew the metal, it grew it in 3, but all of those are just old cases with one more dose. In 6 that grew an oxide or a nitride, it grew no metal, but nothing else either. For 7 precursors, its temperatures of decomposition were a mean 219 K from the published ones (42% of the absolute temperature; +162 K with its sign), or 120 K (23%; +40 K) if their carbon can become graphite, against 85 K for guessing their median. Many of the published ones are only upper bounds, and one is disputed. On the old cases, which are no test of the changes, it grew the metal in 19 of the 24 that did (RPBE in 4, and rev-vdW-DF2 in 2 if every adsorbate crowds every other), and wrongly in 3 of the 11 that didn't. It was off by 78 K (16%; +58 K) in 18 lowest reported temperatures of growth, against 47 K for guessing, and by 267 K (50%; +255 K) in 8 of decomposition, or 126 K (24%; +37 K) with graphite, against 86 K. Temperatures outside 50 to 650 °C count as those ends, and without graphite 9 of the 15 precursors didn't decompose below 650 °C. Most of the processes that grew the metal burn the ligands of Ru, Rh or Ir, and none confirms the model's growth from a chloride, or of a silicide or an aluminide.", "Against the tabulated enthalpies of 26 whole reactions of 12 precursors (halides, carbonyls and RuO₄), for each molecule of precursor, the mean absolute error was 1.57 eV (47% of the mean size) in rev-vdW-DF2, 1.59 (47%) in r²SCAN+rVV10, 1.94 (57%) in optB88-vdW and 1.76 (52%) in RPBE. Every one was too far uphill in every method, so the methods' spread doesn't show this error. VASP repeated three of them in all but RPBE, and was a further 0.05 to 0.36 eV uphill (2% to 13% of the error). In rev-vdW-DF2, 93 differences between them of over 0.3 eV (5.1 on average) were 15% off, and 95% had the right sign. So rev-vdW-DF2 missed our pass mark (0.5 eV and 15%). For 3 that burn two precursors' ligands, the mean absolute error was 5.53 eV (8.9% of the mean size) in rev-vdW-DF2, 4.46 (7.1%) in r²SCAN+rVV10, 5.67 (9.1%) in optB88-vdW and 4.88 (7.8%) in RPBE. So rev-vdW-DF2 missed our pass mark (the same).", "Against 15 barriers of small molecules on Ru, Rh, Ir and NiAl, derived from measurements (three are those of functionals that match molecular beams, one of them RPBE), the mean absolute error was 0.41 eV (46% of the mean size) in rev-vdW-DF2, 0.50 (55%) in r²SCAN+rVV10, 0.35 (39%) in optB88-vdW and 0.16 (18%) in RPBE. On average rev-vdW-DF2 put the 7 from the gas 0.56 eV (77%) too low, the 5 splittings on the surface 0.29 eV (31%) too low and the 3 recombinations 0.28 eV (22%) too high. In rev-vdW-DF2, 29 differences between them of over 0.2 eV (0.87 on average) were 58% off, and 86% had the right sign. So rev-vdW-DF2 missed our pass mark (0.2 eV and 25%, with differences under 50% off and 85% right in sign). RPBE met it. Trends between faces are barely tested. No measured case had a halogen, a precursor or a large ligand, or was on Mo or a silicide.", "Against 9 binding energies of H, O and small molecules on Ru, Rh and Ir, derived from measurements, the mean absolute error was 0.33 eV (29% of the mean size) in rev-vdW-DF2, 0.49 (43%) in r²SCAN+rVV10, 0.33 (29%) in optB88-vdW and 0.29 (25%) in RPBE. In rev-vdW-DF2, all of them were too strong. RPBE's error is mostly that of NH₃ and two alkanes, which it binds too weakly or not at all. In rev-vdW-DF2, 7 differences between them of over 0.2 eV (0.61 on average) were 25% off, and 100% had the right sign. So rev-vdW-DF2 missed our pass mark (0.2 eV and 25%, with differences under 50% off and 85% right in sign). Trends between faces are barely tested. No measured case had a halogen, a precursor or a large ligand, or was on Mo or a compound."], "this_network": {"fragments": 91, "steps": {"with a saddle": 122, "with an estimated top": 2, "left out for want of a value": 1}, "layers": 16, "left_out": ["Co(CH3CH(CH3)NCHCNCH(CH3)CH3)* → Co* + CH3CH(CH3)NCHCNCH(CH3)CH3*"]}, "how_steps_are_given": "Each functional's list is the reaction energy and the barrier (electronic, in eV), and log10 of the rate constant per second at 200, 300 and 400 °C. All are for the bare face, and count from reactants that lie apart, so crowding changes them. A rate is the constant times each reactant's coverage, and a landing's is for one site at its dose's pressure. The bonds and the prefactor are rev-vdW-DF2's, and the prefactor goes with the electronic barrier at 300 °C. The lists of fastest steps rank only scissions, chosen transfers and desorption, and not additions or most other reverse steps, which may be faster.", "cycle": {"simulation": "rev-vdW-DF2's at 400 °C", "outcome": "no growth of CoSi2, with solid Si3N4 favoured", "route": "A closed route for one unit of film, which doesn't run at any useful rate. It's pieced together from the commonest steps in any of that simulation's cycles, with a preference for taking up a co-reactant and for ordinary by-products.", "net": {"reaction": "Co(iPr-dad)2(g) + 2 SiH3N(CH3)2(g) → CoSi2(s) + 2 HN(CH3)2(g) + 10/3 CH3CCH(g) + 2 CH3CN(g) + C2H4(g) + 19/3 H2(g) + N2(g)", "electronic energy, and free energy at 200, 300 and 400 °C with each gas at 1 bar, in eV": {"rev-vdW-DF2": [9.69, -0.75, -2.62, -4.48], "r²SCAN+rVV10": [11.0, 0.56, -1.3, -3.16], "optB88-vdW": [9.86, -0.58, -2.44, -4.3], "RPBE": [6.82, -3.62, -5.48, -7.35]}, "agreement": "The functionals agree on the sign at 300 °C, where they differ by up to 4.18 eV, or 141% of its mean size.", "by_other_methods": {"about": "Enthalpy at 298 K, partly from measurement. The gases and the solid's free atoms are in each method, in Gaussians, with rev-vdW-DF2's vibrations. The atoms condense by their elements' measured enthalpies of sublimation (CRC Handbook, 2000), and a compound forms from its elements in rev-vdW-DF2. It has no spin–orbit coupling, whose lowering of a heavy atom would put deposition further downhill. No rate or simulation uses it. Against the tabulated enthalpies of 12 reductions of gaseous halides and oxides by H₂, the mean absolute error was 0.46 eV (20% of the mean size) in ωB97M-V, 0.55 (23%) in ωB97M(2) and 0.35 (15%) in CCSD(T). So ωB97M-V missed our pass mark (0.5 eV and 15%). On the 26 reactions by which the slabs' methods were checked, the mean absolute error was 0.72 eV (21% of the mean size) in ωB97M-V, 0.85 (25%) in ωB97M(2) and 0.32 (9.4%) in CCSD(T). On the 3 that burn ligands, the mean absolute error was 1.68 eV (2.7% of the mean size) in ωB97M-V, 1.68 (2.7%) in ωB97M(2) and 0.32 (2.1%) in CCSD(T) (on the 1 that gave a value). No scored case had Rh or Ir. The double hybrid ωB97M(2) can break down on Ni and Co complexes: it gives 4.0 eV for Ni(CO)4 → Ni + 4 CO, over twice CCSD(T)'s 1.9. No scored case had Co.", "enthalpy_at_25_°C_eV": {"ωB97M-V": 7.89, "ωB97M(2)": 7.84}}}, "doses": [{"dose": "Co(iPr-dad)2", "sum": "Co(iPr-dad)2(g) + 2 Si* → CoSi2(s) + 10/3 CH3CCH(g) + 2 CH3CN(g) + C2H4(g) + 13/3 H2(g) + 2 N*", "steps": [{"step": "Co(iPr-dad)2(g) → Co(iPr-dad)2*", "rev-vdW-DF2": [-1.5, 0.0, 3.6, 3.6, 3.6], "r²SCAN+rVV10": [-1.44, 0.0, 3.6, 3.6, 3.6], "optB88-vdW": [-1.7, 0.0, 3.6, 3.6, 3.6], "RPBE": [0.4, 0.4, -9.0, -8.0, -7.3]}, {"step": "Co(iPr-dad)2* → Co(iPr-dad)* + iPr-dad*", "note": "Its top is the highest of several saddles.", "rev-vdW-DF2": [-3.36, 0.62, 7.5, 8.6, 9.3], "r²SCAN+rVV10": [-3.72, 0.35, 10.3, 10.9, 11.3], "optB88-vdW": [-3.02, 0.59, 7.8, 8.8, 9.6], "RPBE": [-2.01, 0.52, 8.5, 9.4, 10.1], "bonds_at_the_saddle": "Co–N 2.94 Å", "log10_prefactor": 14.0}, {"step": "Co(iPr-dad)* → Co* + iPr-dad*", "note": "Its top is the highest of several saddles.", "rev-vdW-DF2": [0.09, 1.36, -1.6, 0.9, 2.6], "r²SCAN+rVV10": [-0.29, 1.67, -4.9, -1.8, 0.4], "optB88-vdW": [0.16, 1.29, -0.9, 1.5, 3.2], "RPBE": [0.28, 1.31, -1.0, 1.4, 3.1], "bonds_at_the_saddle": "Co–N 2.06 Å", "log10_prefactor": 12.9}, {"step": "iPr-dad* → CH3CH(CH3)NCHCNCH(CH3)CH3* + H*", "times": "2", "rev-vdW-DF2": [-0.13, 0.59, 9.5, 10.3, 10.9], "r²SCAN+rVV10": [-0.17, 0.65, 8.8, 9.7, 10.4], "optB88-vdW": [-0.1, 0.62, 9.1, 10.0, 10.6], "RPBE": [-0.49, 0.21, 13.0, 13.1, 13.1], "bonds_at_the_saddle": "C–H 1.57 Å", "log10_prefactor": 15.5}, {"step": "CH3CH(CH3)NCHCNCH(CH3)CH3* → CH3CH(CH3)NCHC* + CH3CH(CH3)N*", "times": "2", "rev-vdW-DF2": [0.5, 1.16, 1.2, 3.2, 4.7], "r²SCAN+rVV10": [0.54, 1.31, -0.4, 2.0, 3.6], "optB88-vdW": [0.47, 1.13, 1.5, 3.5, 4.9], "RPBE": [0.42, 1.2, 0.7, 2.9, 4.4], "bonds_at_the_saddle": "N–C 2.16 Å", "log10_prefactor": 13.4}, {"step": "CH3CH(CH3)NCHC* → CH3C(CH3)NCHC* + H*", "times": "2", "rev-vdW-DF2": [0.41, 1.24, 1.4, 3.3, 4.7], "r²SCAN+rVV10": [0.36, 1.25, 1.2, 3.2, 4.6], "optB88-vdW": [0.46, 1.32, 0.4, 2.6, 4.1], "RPBE": [0.38, 1.47, -1.2, 1.2, 3.0], "bonds_at_the_saddle": "C–H 1.57 Å", "log10_prefactor": 14.2}, {"step": "CH3C(CH3)NCHC* → CH3C(CH2)NCHC* + H*", "times": "2", "rev-vdW-DF2": [0.25, 0.8, 5.9, 7.1, 7.9], "r²SCAN+rVV10": [0.01, 0.78, 6.0, 7.2, 8.0], "optB88-vdW": [0.37, 0.85, 5.3, 6.6, 7.5], "RPBE": [0.56, 0.94, 4.3, 5.8, 6.8], "bonds_at_the_saddle": "C–H 1.59 Å", "log10_prefactor": 14.1}, {"step": "CH3C(CH2)NCHC* → CH3C(CH)NCHC* + H*", "times": "2", "rev-vdW-DF2": [-0.42, 0.23, 11.7, 11.9, 12.1], "r²SCAN+rVV10": [-0.43, 0.24, 11.5, 11.8, 12.0], "optB88-vdW": [-0.42, 0.25, 11.4, 11.7, 12.0], "RPBE": [-0.44, 0.24, 11.5, 11.8, 12.1], "bonds_at_the_saddle": "C–H 1.67 Å", "log10_prefactor": 13.9}, {"step": "CH3C(CH)NCHC* → CH3C(CH)N* + CHC*", "times": "2", "rev-vdW-DF2": [0.23, 1.45, -0.5, 2.1, 3.9], "r²SCAN+rVV10": [0.05, 1.47, -0.8, 1.9, 3.8], "optB88-vdW": [0.22, 1.35, 0.5, 3.0, 4.7], "RPBE": [0.27, 1.32, 0.8, 3.2, 4.9], "bonds_at_the_saddle": "C–N 2.53 Å", "log10_prefactor": 14.8}, {"step": "CH3CH(CH3)N* → CH3C(CH3)N* + H*", "times": "2", "rev-vdW-DF2": [-0.53, 0.48, 9.1, 9.7, 10.2], "r²SCAN+rVV10": [-0.72, 0.43, 9.5, 10.1, 10.5], "optB88-vdW": [-0.49, 0.52, 8.6, 9.4, 9.9], "RPBE": [-0.58, 0.59, 7.8, 8.7, 9.3], "bonds_at_the_saddle": "C–H 1.53 Å", "log10_prefactor": 13.9}, {"step": "CH3C(CH3)N* → CH3C(CH2)N* + H*", "times": "2", "rev-vdW-DF2": [-0.02, 1.45, -1.8, 0.6, 2.4], "r²SCAN+rVV10": [-0.17, 1.44, -1.6, 0.8, 2.5], "optB88-vdW": [0.05, 1.54, -2.7, -0.2, 1.7], "RPBE": [0.2, 1.67, -4.1, -1.3, 0.7], "bonds_at_the_saddle": "C–H 1.62 Å", "log10_prefactor": 13.4}, {"step": "CH3C(CH2)N* → CH3CN* + CH2*", "times": "2", "rev-vdW-DF2": [0.79, 1.59, -3.4, -0.5, 1.5], "r²SCAN+rVV10": [0.73, 1.54, -2.8, 0.0, 1.9], "optB88-vdW": [0.82, 1.67, -4.2, -1.2, 1.0], "RPBE": [0.84, 1.7, -4.5, -1.4, 0.7], "bonds_at_the_saddle": "C–C 2.05 Å", "log10_prefactor": 13.5}, {"step": "CH3C(CH)N* → CH2C(CH)N* + H*", "times": "2", "rev-vdW-DF2": [0.36, 1.16, 1.7, 3.6, 4.9], "r²SCAN+rVV10": [0.3, 1.18, 1.5, 3.4, 4.7], "optB88-vdW": [0.44, 1.23, 0.9, 2.9, 4.3], "RPBE": [0.53, 1.32, 0.1, 2.2, 3.7], "bonds_at_the_saddle": "C–H 1.73 Å", "log10_prefactor": 13.8}, {"step": "CH2C(CH)N* → CHC(CH)N* + H*", "times": "2", "rev-vdW-DF2": [0.56, 1.05, 3.7, 5.4, 6.6], "r²SCAN+rVV10": [0.43, 0.95, 4.7, 6.2, 7.3], "optB88-vdW": [0.64, 1.17, 2.4, 4.3, 5.7], "RPBE": [0.63, 1.15, 2.6, 4.5, 5.8], "bonds_at_the_saddle": "C–H 1.75 Å", "log10_prefactor": 14.6}, {"step": "CHC(CH)N* → CHCCH* + N*", "times": "2", "rev-vdW-DF2": [1.11, 1.75, -4.5, -1.3, 1.0], "r²SCAN+rVV10": [0.98, 1.79, -4.9, -1.7, 0.7], "optB88-vdW": [1.02, 1.62, -3.1, -0.2, 1.9], "RPBE": [1.17, 1.82, -5.3, -1.9, 0.4], "bonds_at_the_saddle": "C–N 2.06 Å", "log10_prefactor": 14.1}, {"step": "CH3CN* → CH3CN(g)", "times": "2", "rev-vdW-DF2": [1.25, 1.25, 4.6, 6.8, 8.3], "r²SCAN+rVV10": [1.5, 1.5, 1.8, 4.5, 6.4], "optB88-vdW": [1.18, 1.18, 5.3, 7.3, 8.8], "RPBE": [0.4, 0.4, 13.0, 13.1, 13.1], "log10_prefactor": 17.7}, {"step": "CHC* + H* → C2H2*", "times": "2/3", "rev-vdW-DF2": [-0.89, 0.84, 4.1, 5.7, 6.7], "r²SCAN+rVV10": [-0.87, 0.99, 2.5, 4.3, 5.6], "optB88-vdW": [-0.92, 0.82, 4.3, 5.8, 6.9], "RPBE": [-0.88, 0.91, 3.4, 5.0, 6.2], "bonds_at_the_saddle": "C–H 1.81 Å", "log10_prefactor": 13.0}, {"step": "C2H2* → 2 CH*", "times": "2/3", "rev-vdW-DF2": [1.77, 2.08, -8.0, -4.2, -1.6], "r²SCAN+rVV10": [1.72, 2.41, -11.5, -7.1, -4.1], "optB88-vdW": [1.86, 2.03, -7.4, -3.8, -1.2], "RPBE": [1.93, 1.97, -7.1, -3.5, -0.9], "bonds_at_the_saddle": "C–C 2.70 Å", "log10_prefactor": 14.1}, {"step": "CHC* + CH* → CHCCH*", "times": "4/3", "rev-vdW-DF2": [-0.91, 0.41, 8.9, 9.6, 10.1], "r²SCAN+rVV10": [-0.89, 0.59, 7.0, 8.0, 8.8], "optB88-vdW": [-0.95, 0.37, 9.3, 10.0, 10.4], "RPBE": [-1.02, 0.34, 9.7, 10.3, 10.7], "bonds_at_the_saddle": "C–C 2.43 Å", "log10_prefactor": 13.2}, {"step": "CHCCH* + H* → CH2CCH*", "times": "10/3", "rev-vdW-DF2": [-0.45, 0.89, 3.3, 4.9, 6.0], "r²SCAN+rVV10": [-0.26, 1.1, 1.0, 3.0, 4.4], "optB88-vdW": [-0.5, 0.96, 2.5, 4.2, 5.5], "RPBE": [-0.41, 0.96, 2.5, 4.3, 5.5], "bonds_at_the_saddle": "C–H 1.61 Å", "log10_prefactor": 12.7}, {"step": "CH2CCH* + H* → CH3CCH*", "times": "10/3", "rev-vdW-DF2": [-0.61, 0.85, 4.8, 6.3, 7.4], "r²SCAN+rVV10": [-0.57, 0.95, 3.7, 5.5, 6.7], "optB88-vdW": [-0.66, 0.81, 5.1, 6.6, 7.7], "RPBE": [-0.72, 0.86, 4.7, 6.2, 7.4], "bonds_at_the_saddle": "C–H 1.94 Å", "log10_prefactor": 13.8}, {"step": "CH3CCH* → CH3CCH(g)", "times": "10/3", "rev-vdW-DF2": [2.36, 2.36, -6.4, -2.2, 0.7], "r²SCAN+rVV10": [2.69, 2.69, -9.9, -5.1, -1.7], "optB88-vdW": [2.28, 2.28, -5.6, -1.5, 1.4], "RPBE": [1.51, 1.51, 2.7, 5.3, 7.1], "log10_prefactor": 18.6}, {"step": "2 CH2* → C2H4*", "rev-vdW-DF2": [0.01, 0.72, 4.9, 6.3, 7.2], "r²SCAN+rVV10": [0.01, 0.73, 4.8, 6.1, 7.1], "optB88-vdW": [0.08, 0.73, 4.7, 6.1, 7.1], "RPBE": [-0.03, 0.72, 4.8, 6.2, 7.2], "bonds_at_the_saddle": "C–C 2.18 Å", "log10_prefactor": 12.5}, {"step": "C2H4* → C2H4(g)", "rev-vdW-DF2": [0.76, 0.76, 9.4, 10.7, 11.6], "r²SCAN+rVV10": [1.09, 1.09, 5.9, 7.8, 9.1], "optB88-vdW": [0.63, 0.63, 10.8, 11.9, 12.6], "RPBE": [0.1, 0.1, 13.0, 13.1, 13.1], "log10_prefactor": 17.4}, {"step": "2 H* → H2*", "times": "13/3", "rev-vdW-DF2": [0.66, 1.22, 1.5, 3.9, 5.5], "r²SCAN+rVV10": [0.96, 1.37, -0.1, 2.6, 4.4], "optB88-vdW": [0.55, 1.17, 2.0, 4.3, 5.9], "RPBE": [0.55, 1.21, 1.6, 3.9, 5.6], "bonds_at_the_saddle": "H–H 0.77 Å", "log10_prefactor": 14.6}, {"step": "H2* → H2(g)", "times": "13/3", "rev-vdW-DF2": [0.05, 0.05, 11.2, 11.2, 11.1], "r²SCAN+rVV10": [0.04, 0.04, 11.3, 11.3, 11.2], "optB88-vdW": [0.06, 0.06, 11.1, 11.1, 11.0], "RPBE": [-0.01, 0.0, 11.9, 11.7, 11.6], "log10_prefactor": 11.6}, {"step": "Co* → Co(s)", "reaction_energy_eV": {"rev-vdW-DF2": 0.24, "r²SCAN+rVV10": 0.29, "optB88-vdW": 0.21, "RPBE": 0.38}}, {"step": "1/2 Co(s) + Si* → 1/2 CoSi2(s)", "times": "2", "reaction_energy_eV": {"rev-vdW-DF2": -0.63, "r²SCAN+rVV10": -0.51, "optB88-vdW": -0.66, "RPBE": -0.47}}]}, {"dose": "SiH3N(CH3)2", "sum": "2 SiH3N(CH3)2(g) + 2 N* → 2 HN(CH3)2(g) + 2 H2(g) + N2(g) + 2 Si*", "steps": [{"step": "SiH3N(CH3)2(g) → SiH3N(CH3)2*", "times": "2", "rev-vdW-DF2": [-1.0, 0.0, 5.0, 4.9, 4.9], "r²SCAN+rVV10": [-1.15, 0.0, 5.0, 4.9, 4.9], "optB88-vdW": [-1.03, 0.0, 5.0, 4.9, 4.9], "RPBE": [0.07, 0.07, -1.9, -1.5, -1.1]}, {"step": "SiH3N(CH3)2* → SiH2N(CH3)2* + H*", "times": "2", "rev-vdW-DF2": [-1.11, 0.42, 8.5, 9.2, 9.7], "r²SCAN+rVV10": [-1.39, 0.33, 9.5, 10.0, 10.4], "optB88-vdW": [-0.96, 0.49, 7.7, 8.6, 9.2], "RPBE": [-1.11, 0.5, 7.7, 8.5, 9.2], "bonds_at_the_saddle": "Si–H 1.52 Å", "log10_prefactor": 12.9}, {"step": "SiH2N(CH3)2* → SiHN(CH3)2* + H*", "times": "2", "rev-vdW-DF2": [0.05, 0.6, 7.4, 8.4, 9.1], "r²SCAN+rVV10": [-0.06, 0.56, 7.8, 8.7, 9.4], "optB88-vdW": [0.11, 0.64, 6.9, 8.0, 8.8], "RPBE": [0.03, 0.59, 7.5, 8.5, 9.2], "bonds_at_the_saddle": "Si–H 2.15 Å", "log10_prefactor": 13.7}, {"step": "SiHN(CH3)2* → N(CH3)2* + SiH*", "times": "2", "rev-vdW-DF2": [0.0, 0.45, 8.6, 9.3, 9.9], "r²SCAN+rVV10": [-0.26, 0.44, 8.6, 9.4, 10.0], "optB88-vdW": [0.15, 0.53, 7.6, 8.6, 9.3], "RPBE": [-0.1, 0.24, 10.8, 11.2, 11.5], "bonds_at_the_saddle": "N–Si 2.40 Å", "log10_prefactor": 13.3}, {"step": "SiH* → Si* + H*", "times": "2", "rev-vdW-DF2": [0.07, 0.89, 4.4, 6.0, 7.1], "r²SCAN+rVV10": [0.19, 1.2, 1.2, 3.3, 4.8], "optB88-vdW": [0.07, 0.84, 5.0, 6.5, 7.5], "RPBE": [0.15, 0.96, 3.7, 5.4, 6.6], "bonds_at_the_saddle": "Si–H 1.60 Å", "log10_prefactor": 13.9}, {"step": "N(CH3)2* + H* → HN(CH3)2*", "times": "2", "rev-vdW-DF2": [0.05, 0.97, 4.9, 6.7, 7.9], "r²SCAN+rVV10": [0.17, 1.16, 2.9, 5.0, 6.4], "optB88-vdW": [0.01, 0.97, 5.0, 6.7, 7.9], "RPBE": [-0.15, 0.85, 6.2, 7.7, 8.7], "bonds_at_the_saddle": "N–H 1.55 Å", "log10_prefactor": 15.2}, {"step": "HN(CH3)2* → HN(CH3)2(g)", "times": "2", "rev-vdW-DF2": [1.24, 1.24, 4.8, 6.9, 8.3], "r²SCAN+rVV10": [1.45, 1.45, 2.7, 5.1, 6.8], "optB88-vdW": [1.25, 1.25, 4.7, 6.8, 8.3], "RPBE": [0.47, 0.47, 13.0, 13.1, 13.1], "log10_prefactor": 17.9}, {"step": "2 H* → H2*", "times": "2", "values": "as above"}, {"step": "H2* → H2(g)", "times": "2", "values": "as above"}, {"step": "2 N* → N2*", "rev-vdW-DF2": [-0.89, 1.26, -0.1, 2.2, 3.8], "r²SCAN+rVV10": [-0.64, 1.5, -2.7, 0.1, 2.0], "optB88-vdW": [-0.89, 1.24, 0.0, 2.3, 3.9], "RPBE": [-1.88, 1.07, 1.8, 3.8, 5.2], "bonds_at_the_saddle": "N–N 2.04 Å", "log10_prefactor": 13.2}, {"step": "N2* → N2(g)", "rev-vdW-DF2": [0.09, 0.09, 12.3, 12.3, 12.3], "r²SCAN+rVV10": [0.1, 0.1, 12.3, 12.3, 12.3], "optB88-vdW": [0.13, 0.13, 12.0, 12.0, 12.1], "RPBE": [-0.04, 0.0, 13.0, 13.1, 13.1], "log10_prefactor": 13.2}]}]}, "competing_reactions": {"fastest_steps_of_each_reactant_and_ligand": {"Co(iPr-dad)2*": [{"step": "Co(iPr-dad)2* → Co(iPr-dad)* + iPr-dad*", "values": "as above"}, {"step": "Co(iPr-dad)2* → Co(iPr-dad)2(g)", "rev-vdW-DF2": [1.5, 1.5, 5.4, 8.0, 9.7], "r²SCAN+rVV10": [1.44, 1.44, 6.0, 8.5, 10.2], "optB88-vdW": [1.7, 1.7, 3.2, 6.2, 8.2], "RPBE": [-0.4, 0.0, 13.0, 13.1, 13.1], "log10_prefactor": 21.2}, {"step": "Co(iPr-dad)2* → Co(CH3CH(CH3)NCHCNCH(CH3)CH3)(iPr-dad)* + H*", "rev-vdW-DF2": [-2.63, 0.79, 6.0, 7.2, 8.1], "r²SCAN+rVV10": [-2.79, 0.85, 5.4, 6.7, 7.6], "optB88-vdW": [-2.33, 0.92, 4.7, 6.1, 7.1], "RPBE": [-1.15, 0.95, 4.4, 5.8, 6.9], "bonds_at_the_saddle": "C–H 1.47 Å", "log10_prefactor": 14.2}], "SiH3N(CH3)2*": [{"step": "SiH3N(CH3)2* → SiH3N(CH3)2(g)", "rev-vdW-DF2": [1.0, 1.0, 8.4, 10.0, 11.1], "r²SCAN+rVV10": [1.15, 1.15, 6.9, 8.8, 10.1], "optB88-vdW": [1.03, 1.03, 8.0, 9.7, 10.9], "RPBE": [-0.07, 0.0, 13.0, 13.1, 13.1], "log10_prefactor": 18.8}, {"step": "SiH3N(CH3)2* → SiH2N(CH3)2* + H*", "values": "as above"}, {"step": "SiH3N(CH3)2* → N(CH3)2* + SiH3*", "note": "Its top isn't a converged saddle, but is held where a learned potential's was.", "rev-vdW-DF2": [-0.55, 0.7, 6.3, 7.4, 8.3], "r²SCAN+rVV10": [-0.73, 0.73, 6.0, 7.2, 8.1], "optB88-vdW": [-0.43, 0.78, 5.5, 6.8, 7.7], "RPBE": [-0.52, 0.62, 7.2, 8.2, 8.9], "log10_prefactor": 13.6}], "iPr-dad*": [{"step": "iPr-dad* → CH3CH(CH3)NCHCNCH(CH3)CH3* + H*", "values": "as above"}, {"step": "iPr-dad* → 2 CH3CH(CH3)NCH*", "rev-vdW-DF2": [-0.09, 0.94, 4.2, 5.9, 7.0], "r²SCAN+rVV10": [-0.11, 0.94, 4.3, 5.9, 7.1], "optB88-vdW": [-0.06, 1.02, 3.4, 5.2, 6.4], "RPBE": [-0.63, 0.78, 6.0, 7.3, 8.2], "bonds_at_the_saddle": "C–C 1.95 Å", "log10_prefactor": 14.1}, {"step": "iPr-dad* → iPr-dad(g)", "rev-vdW-DF2": [2.54, 2.54, -5.6, -1.1, 2.1], "r²SCAN+rVV10": [3.06, 3.06, -11.1, -5.6, -1.8], "optB88-vdW": [2.55, 2.55, -5.6, -1.1, 2.1], "RPBE": [0.26, 0.26, 13.0, 13.1, 13.1], "log10_prefactor": 21.3}]}, "the_precursor_alone": {"about": "One dose and purge of the precursor on the clean face at 400 °C, in rev-vdW-DF2's simulation.", "gases_given_off_less_taken_up_per_nm2": {"H2(g)": 4.7, "C2H2(g)": 2.3, "Co(iPr-dad)2(g)": -1.4, "CH3CN(g)": 1.4, "CH3CCH(g)": 0.68, "C2H4(g)": 0.67, "HCN(g)": 0.0071}, "left_on_each_nm2": {"Si*": 4.8, "Co(CH3CH(CH3)NCHCNCH(CH3)CH3)*": 1.4, "N*": 1.4, "C2*": 0.17}, "one_of_its_routes": "Co(iPr-dad)2(g) → Co(CH3CH(CH3)NCHCNCH(CH3)CH3)* + CH3CCH(g) + CH3CN(g) + 1/2 C2H4(g) + C2H2(g) + 3 H2(g) + N*", "steps": [{"step": "Co(iPr-dad)2(g) → Co(iPr-dad)2*", "values": "as above"}, {"step": "Co(iPr-dad)2* → Co(iPr-dad)* + iPr-dad*", "values": "as above"}, {"step": "Co(iPr-dad)* → Co(CH3CH(CH3)NCHCNCH(CH3)CH3)* + H*", "rev-vdW-DF2": [-0.28, 1.0, 4.3, 5.9, 7.0], "r²SCAN+rVV10": [-0.48, 0.89, 5.4, 6.8, 7.8], "optB88-vdW": [-0.11, 1.17, 2.4, 4.4, 5.7], "RPBE": [-0.34, 0.99, 4.4, 6.0, 7.1], "bonds_at_the_saddle": "C–H 1.52 Å", "log10_prefactor": 14.7}, {"step": "iPr-dad* → CH3CH(CH3)NCHCNCH(CH3)CH3* + H*", "values": "as above"}, {"step": "CH3CH(CH3)NCHCNCH(CH3)CH3* → CH3CH(CH3)NCHC* + CH3CH(CH3)N*", "values": "as above"}, {"step": "CH3CH(CH3)NCHC* → CH3C(CH3)NCHC* + H*", "values": "as above"}, {"step": "CH3C(CH3)NCHC* → CH3C(CH2)NCHC* + H*", "values": "as above"}, {"step": "CH3C(CH2)NCHC* → CH3C(CH)NCHC* + H*", "values": "as above"}, {"step": "CH3C(CH)NCHC* → CH3C(CH)N* + CHC*", "values": "as above"}, {"step": "CH3CH(CH3)N* → CH3C(CH3)N* + H*", "values": "as above"}, {"step": "CH3C(CH3)N* → CH3C(CH2)N* + H*", "values": "as above"}, {"step": "CH3C(CH2)N* → CH3CN* + CH2*", "values": "as above"}, {"step": "CH3C(CH)N* → CH2C(CH)N* + H*", "values": "as above"}, {"step": "CH2C(CH)N* → CHC(CH)N* + H*", "values": "as above"}, {"step": "CHC(CH)N* → CHCCH* + N*", "values": "as above"}, {"step": "CHCCH* + H* → CH2CCH*", "values": "as above"}, {"step": "CH2CCH* + H* → CH3CCH*", "values": "as above"}, {"step": "CH3CCH* → CH3CCH(g)", "values": "as above"}, {"step": "CH3CN* → CH3CN(g)", "values": "as above"}, {"step": "CHC* + H* → C2H2*", "values": "as above"}, {"step": "C2H2* → C2H2(g)", "rev-vdW-DF2": [2.49, 2.49, -8.4, -3.9, -0.8], "r²SCAN+rVV10": [2.83, 2.83, -12.0, -6.9, -3.3], "optB88-vdW": [2.39, 2.39, -7.4, -3.1, 0.0], "RPBE": [1.85, 1.85, -1.5, 1.7, 4.0], "log10_prefactor": 18.0}, {"step": "2 CH2* → C2H4*", "times": "1/2", "values": "as above"}, {"step": "C2H4* → C2H4(g)", "times": "1/2", "values": "as above"}, {"step": "2 H* → H2*", "times": "3", "values": "as above"}, {"step": "H2* → H2(g)", "times": "3", "values": "as above"}]}, "by_thermodynamics": {"about": "Each reactant's most favourable overall reaction by itself or with the film, whatever its rate, among the calculated solids and this network's gases, by rev-vdW-DF2's free energy at 300 °C.", "Co(iPr-dad)2": {"reaction": "20 CoSi2(s) + Co(iPr-dad)2(g) → Si3N4(s) + 21 CoSi(s) + 16 SiC(s) + 16 H2(g)", "electronic energy, and free energy at 200, 300 and 400 °C with each gas at 1 bar, in eV": {"rev-vdW-DF2": [-11.23, -21.73, -23.21, -24.68], "r²SCAN+rVV10": [-10.96, -21.47, -22.94, -24.41], "optB88-vdW": [-12.04, -22.54, -24.02, -25.49], "RPBE": [-5.83, -16.33, -17.81, -19.28]}, "agreement": "The functionals agree on the sign at 300 °C, where they differ by up to 6.21 eV, or 28% of its mean size."}, "SiH3N(CH3)2": {"reaction": "7/4 CoSi2(s) + SiH3N(CH3)2(g) → 1/4 Si3N4(s) + 7/4 CoSi(s) + 2 SiC(s) + 9/2 H2(g)", "electronic energy, and free energy at 200, 300 and 400 °C with each gas at 1 bar, in eV": {"rev-vdW-DF2": [-1.85, -4.07, -4.39, -4.71], "r²SCAN+rVV10": [-1.9, -4.12, -4.44, -4.76], "optB88-vdW": [-1.97, -4.19, -4.51, -4.83], "RPBE": [-0.74, -2.96, -3.28, -3.61]}, "agreement": "The functionals agree on the sign at 300 °C, where they differ by up to 1.23 eV, or 30% of its mean size."}}, "decomposition_in_the_gas": {"method": "Single points in Gaussian bases in our DFT code, on PBE0-D3(BJ) structures, for the single steps that a search with the learned potential OrbMol-v2 found likeliest. Saddles have transition-state theory's rates, and bonds that break without one a ceiling, from rejoining at every collision. The rates are for 10 Pa of the vapour in 100 Pa of N2, and are forward ones alone, so less is lost where the products rejoin. Surfaces, chains and routes of several steps aren't counted, and can be far faster. Against 5 measured rates of silanes' and aluminium alkyls' eliminations at high pressure, the rates were off by a mean factor of 18.1 in ωB97M-V, 19.8 in PBE0-D3(BJ) and 86.0 in r²SCAN-D4. As free-energy barriers, in ωB97M-V, 8 differences between them of over 0.2 eV (0.68 on average) were 29% off, and 100% had the right sign. So ωB97M-V missed our pass mark (tenfold, with differences under 50% off and 85% right in sign). No transition metal's rate was checked, nor the slowing at low pressure. These rates aren't in the simulation.", "Co(iPr-dad)2": {"fastest_at_400_°C": "Co(iPr-dad)2 → Co(CH3CH(CH3)NCHCHNCHCH3)(iPr-dad) + CH3", "doubts": ["The total lacks Co(iPr-dad)2 → Co(CH3CH(CH3)NCHCHNH)(iPr-dad) + CH3CHCH2, which has no rate but may be faster."], "log10 of a ceiling on the calculated channels' forward rate per second at 200, 300 and 400 °C": {"ωB97M-V": [-4.6, -0.4, 2.6], "PBE0-D3(BJ)": [-3.8, 0.3, 3.2], "r²SCAN-D4": [-2.3, 1.6, 4.3], "ωB97M(2)": [-4.8, -0.5, 2.5]}}, "SiH3N(CH3)2": {"fastest_at_400_°C": "SiH3N(CH3)2 → SiHN(CH3)2 + H2", "log10 of the calculated channels' forward rate per second at 200, 300 and 400 °C": {"ωB97M-V": [-14.8, -9.8, -6.3], "PBE0-D3(BJ)": [-13.4, -8.7, -5.3], "r²SCAN-D4": [-12.9, -8.3, -4.9], "ωB97M(2)": [-15.8, -10.6, -7.0], "CCSD(T)": [-15.0, -10.0, -6.5]}}}}, "simulated_growth": {"about": "Simulated every 25 °C. Growth is the metal's atoms a nm² in the last cycle, and counts from 0.15. It's unlimited, as in chemical vapour deposition, if it's over 30 or if a dose of the precursor by itself still deposits over a quarter as much after 200 to 1,900 s of it, on the shared steps, which lack any traps or routes that this cycle's add. That deposit may then still be changing, by tenfold or more. What one reactant deposits otherwise is named at about that share, and etching is a net loss of the metal. Such rates assume an endless supply of gas. Self-limited growth needn't be saturated, since the cycle may clear the residues that stop a reactant by itself. A window is where growth is self-limited, the metal's share of the deposit is within 9 at.% of the film's, the precursor doesn't go on depositing with its residues, and no foreign solid is named. One is named only if it's favoured at the end of every dose (in unlimited growth, of the precursor's), among the elements and the incomplete set of compounds, nearly all binary, that were calculated. The face also has to hold over one atom a nm² of each of its foreign elements, even if only in whole ligands, so a solid may be favoured within a window too. Of several, the one that gains most for each of its atoms is named, though another may be more stable. Wherever growth passed those tests as self-limited, up to five cycles were also run with the precursor's dose 100 times as long, and likewise with that of any co-reactant with Al or Zn. The precursor's part of a deposit is its metal, and that co-reactant's is all the rest. Unless that part was then under 4.5 atoms a nm², or under 7.5 times the usual growth, whole runs followed with the dose 10 and 100 times as long, and one that swings gives its mean. A rise from one length to the next is steep if each usual dose's length adds over 0.15 atoms a nm², and over a quarter of the usual growth. Growth doesn't count as self-limited where that part passes 45 atoms a nm² (80 for the precursor on a metal, with a co-reactant of Si or B, or with one of Al or Zn where the precursor alone deposits under 0.15) with or after a steep rise, even if it then levels off. Where the hundredfold dose gave under 45, but over 13.5 and over 22.5 times the usual growth, a dose 1,000 times as long was run too, which counts only if its own rise is steep. All those runs start from the clean face, which a longer dose can poison sooner, so a rise can be missed. The amounts are given up to 400 °C, and not for the further runs. All four functionals put every checked deposition from a halide, a carbonyl or RuO4 too far uphill, by about half of its enthalpy's mean size, so a lack of growth, or etching, may be false even where they agree.", "doubt": "Any metal from the precursor by itself grows at this compound face's rates, though it would soon cover the face, so such growth may be false. The precursor's carbon has no sink in the model's main runs, so any that stays shuts the face, and limits the growth by assumption. A lack of deposition by the precursor alone, or a window's upper end, is therefore no sign that it's stable. In the other limit, if its carbon can also become graphite with no barrier, which may be too easy, the precursor alone still stops up to 650 °C in rev-vdW-DF2. Other residues, or fragments that don't reach bare C, can still shut the face, so that is no sign of stability either.", "rev-vdW-DF2": {"outcomes": {"50 °C": "no growth of CoSi2", "75 to 175 °C": "no growth of CoSi2, with solid C favoured", "200 to 525 °C": "no growth of CoSi2, with solid Si3N4 favoured", "550 to 650 °C": "no growth of CoSi2, with solid C favoured"}, "°C": [100, 150, 200, 250, 300, 350, 400], "Co in a cycle": [0, 0, 0, 0, 0, 0, 0], "Si in a cycle": [0, 0, 0, 0, 0, 0, 0], "Co from the precursor alone, with no sink for its carbon": [0, 0, 0, 0, 0, 0, 0], "Co from the precursor alone, if its residues can form solids, and its carbon graphite, with no barrier": [0, 0, 0, 0, 0, 0, 0], "C left in broken ligands by its first dose": [13, 15, 15, 14, 11, 11, 12], "at_400_°C_where_the_cycles_give_no_growth": {"left_on_each_nm2": {"Si*": 14, "Co(CH3CH(CH3)NCHCNCH(CH3)CH3)*": 1.8, "N*": 1.5}, "most_limiting_step": "Co(iPr-dad)* → Co* + iPr-dad*, in the dose and purge of SiH3N(CH3)2. Its barrier on the bare face is 1.36 eV. Made ten times faster both ways, it raises the growth a few cycles later from 3.2e-05 to 0.00095, the most of 47 tried that pile up no residue. Over the last 20 of 200 more cycles the mean growth is 0.00092 with that haste, and 3.1e-05 without. It makes a bare adatom, which real growth may not need."}}, "r²SCAN+rVV10": {"outcomes": {"50 °C": "no growth of CoSi2", "75 to 150 °C": "no growth of CoSi2, with solid C favoured", "175 to 525 °C": "no growth of CoSi2, with solid Si3N4 favoured", "550 to 650 °C": "no growth of CoSi2, with solid C favoured"}, "°C": [100, 150, 200, 250, 300, 350, 400], "Co in a cycle": [0, 0, 0, 0, 0, 0, 0], "Si in a cycle": [0, 0, 0, 0, 0, 0, 0], "Co from the precursor alone, with no sink for its carbon": [0, 0, 0, 0, 0, 0, 0], "Co from the precursor alone, if its residues can form solids, and its carbon graphite, with no barrier": [0, 0, 0, 0, 0, 0, 0], "C left in broken ligands by its first dose": [13, 13, 15, 14, 12, 12, 12], "at_400_°C_where_the_cycles_give_no_growth": {"left_on_each_nm2": {"Si*": 16, "Co(CH3CH(CH3)NCHCNCH(CH3)CH3)*": 1.3, "CHC(CH)N*": 1.0, "N*": 0.18}, "most_limiting_step": "C* + N* → CN*, in the dose and purge of SiH3N(CH3)2. Its barrier on the bare face is 0.94 eV. Made ten times faster both ways, it raises the growth a few cycles later from 1.6e-08 to 2.5e-08, the most of 2 tried that pile up no residue. Over the last 20 of 200 more cycles the mean growth is 2.8e-08 with that haste, and 1.5e-08 without."}}, "optB88-vdW": {"outcomes": {"50 to 75 °C": "no growth of CoSi2", "100 °C": "no growth of CoSi2, with solid SiC favoured", "125 to 150 °C": "no growth of CoSi2, with solid C favoured", "175 to 475 °C": "no growth of CoSi2, with solid Si3N4 favoured", "500 to 550 °C": "self-limited growth, with solid Si3N4 favoured", "575 °C": "growth, with solid Si3N4 favoured; the deposit rises steeply with a longer dose of Co(iPr-dad)2, to several layers", "600 to 650 °C": "unlimited growth, with solid C favoured"}, "°C": [100, 150, 200, 250, 300, 350, 400], "Co in a cycle": [0, 0, 0, 0, 0, 0, 0.0066], "Si in a cycle": [0, 0, 0, 0, 0, 0, 0.013], "Co from the precursor alone, with no sink for its carbon": [0, 0, 0, 0, 0, 0, 0], "Co from the precursor alone, if its residues can form solids, and its carbon graphite, with no barrier": [0, 0, 0, 0, 0, 0, 0], "C left in broken ligands by its first dose": [12, 14, 15, 14, 13, 9.8, 12], "at_400_°C_where_the_cycles_give_no_growth": {"left_on_each_nm2": {"Si*": 13, "N*": 2.8, "Co(CH3CH(CH3)NCHCNCH(CH3)CH3)*": 1.8}, "most_limiting_step": "The face is still slowly filling with N, of which the doses remove less than they bring."}}, "RPBE": {"outcomes": {"50 to 650 °C": "no growth of CoSi2"}, "°C": [100, 150, 200, 250, 300, 350, 400], "Co in a cycle": [0, 0, 0, 0, 0, 0, 0], "Si in a cycle": [0, 0, 0, 0, 0, 0, 0], "Co from the precursor alone, with no sink for its carbon": [0, 0, 0, 0, 0, 0, 0], "Co from the precursor alone, if its residues can form solids, and its carbon graphite, with no barrier": [0, 0, 0, 0, 0, 0, 0], "C left in broken ligands by its first dose": [0, 0, 0, 0, 0, 0, 0], "at_400_°C_where_the_cycles_give_no_growth": {"left_on_each_nm2": {"Si*": 7.3}, "most_limiting_step": "SiH3N(CH3)2* → N(CH3)2* + SiH3*, in the dose and purge of SiH3N(CH3)2. Its barrier on the bare face is 0.62 eV. Made ten times faster both ways, it raises the growth a few cycles later from 3.4e-07 to 1.9e-06, the most of 24 tried that pile up no residue. Over the last 20 of 200 more cycles the mean growth is 1.6e-06 with that haste, and 3.3e-07 without."}}, "rev-vdW-DF2, if every adsorbate crowds every other": {"50 to 100 °C": "no growth of CoSi2", "125 to 275 °C": "no growth of CoSi2, with solid C favoured", "300 to 475 °C": "no growth of CoSi2, with solid Si3N4 favoured", "500 to 650 °C": "no growth of CoSi2"}}, "one_simulated_cycle": {"about": "Cycle 100 of rev-vdW-DF2's simulation at 400 °C, on each nm². Only the largest amounts are given.", "doses": [{"dose": "Co(iPr-dad)2", "gases_given_off_less_taken_up": {}, "left_after_its_purge": {"Si*": 14, "Co(CH3CH(CH3)NCHCNCH(CH3)CH3)*": 1.8, "N*": 1.5}, "change_in_solids": {}}, {"dose": "SiH3N(CH3)2", "gases_given_off_less_taken_up": {}, "left_after_its_purge": {"Si*": 14, "Co(CH3CH(CH3)NCHCNCH(CH3)CH3)*": 1.8, "N*": 1.5}, "change_in_solids": {}}]}, "simulated_window_up_to_400_°C": {"rev-vdW-DF2": "none", "r²SCAN+rVV10": "none", "optB88-vdW": "none", "RPBE": "none", "agreement": "No functional has one.", "rev-vdW-DF2, if every adsorbate crowds every other": "none", "rev-vdW-DF2, if the steps whose tops weren't found have no barrier": "none"}}